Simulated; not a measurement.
{"formula": "Cu2MgIn2S5", "space_group": "Cm", "property": "second-order optical susceptibility", "method": {"name": "r²SCAN perturbation theory to third order, for the electrons at low frequency with the ions held", "program": "The DFT code, with our own scripts for the figures over directions", "known_error": "The error of these figures isn't known, since our tests against measurement counted no such run."}, "notes": ["The response has local fields but no excitons, and keeps r²SCAN's own gap, which is about 0.4 eV on its k-mesh, though a mesh can miss the band edges.", "Copper's filled 3d levels lie too high in r²SCAN, which often makes the gap far too narrow, so the electrons' response may be several times too large.", "A direction in square brackets is a lattice vector's.", "The remaining notes are on the crystal's structure and ground state.", "r²SCAN puts Cu's and Ag's filled d levels too high, so such a compound's gap is typically 0.6 to 1.1 eV too narrow, and can close."], "caution": "Some of these results are doubtful; see the notes after them.", "values": {"powder_d_pm_per_V": null, "largest_d_with_pump_and_harmonic_polarised_alike_pm_per_V": null}, "structure": {"cell": {"a": 20.493, "b": 3.955, "c": 5.513, "beta": 105.53}, "sites": [["Cu", "2a", 0, 0, 0], ["Cu", "2a", 0.1956, 0, 0.1993], ["Mg", "2a", 0.4039, 0, 0.4137], ["In", "2a", 0.596, 0, 0.6058], ["In", "2a", 0.7974, 0, 0.8161], ["S", "2a", 0.0983, 0, 0.3319], ["S", "2a", 0.2946, 0, 0.5332], ["S", "2a", 0.4984, 0, 0.7833], ["S", "2a", 0.6975, 0, 0.9841], ["S", "2a", 0.904, 0, 0.1547]], "relaxed_in": "r²SCAN", "starting_structure": "a calculated one, made by putting other elements into a structure from the Materials Project or the Crystallography Open Database and relaxing it with the learned potential PET-OMat"}, "ground_state": {"method": "r²SCAN", "program": "dft", "energy_above_hull_meV_per_atom": 23, "magnetic_order": "none"}, "notes_on_the_results": {"notes": ["This run failed a check, so its figures are only in these notes, as calculated, and aren't given as values. In r²SCAN the least direct gap is only 0.42 eV, under our limit of 0.7 eV, below which a response of third order depends strongly on the gap, and may not be converged.", "d = χ⁽²⁾/2 in pm/V, with x along a, y along b and z normal to both: d₁₁ = +50.1, d₃₃ = −23.1, d₁₂ = −21.4, d₁₃ = −19.6, d₃₁ = +15.7, d₃₂ = −1.82, and symmetry gives the rest.", "Kurtz and Perry's root mean square over orientations, as for a powder, is 27.6 pm/V. With the pump and its harmonic polarised alike, d reaches 53.9 pm/V, along [201].", "The electrons' refractive index at low frequency is 2.685 for light polarised at θ = 51° from z and φ = 0° from x; 2.698 along b; 2.745 at θ = 39° from z and φ = 180° from x (x lies along a, and z is normal to a and b). Miller's ratio, the powder's d over the cube of the mean susceptibility of 6.34, is 0.108 pm/V. The run bounds its own numerical error at 0.13 pm/V in an entry of d."]}, "run_times": {"this_property": ["r²SCAN DFPT Raman tensors and χ⁽²⁾ with their ground state (10 atoms, 48 k-points, 384-point k-mesh for the density and further k-points of its own for the field's response): 11 min on 16 vCPUs (AMD EPYC)."]}}